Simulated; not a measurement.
{"formula": "CdZnSn2Sb4", "space_group": "I-4", "property": "electric field gradients and quadrupole couplings", "method": {"name": "r²SCAN+rVV10", "program": "dft", "known_error": "In our tests on 74 crystals, 83 quadrupole couplings of various elements lay typically 10% from the measured ones, and within 25% four times in five, though small ones can be far off."}, "notes": ["The gradients are for atoms at rest. Vzz is the tensor's principal value of largest size. A coupling is the size of eQVzz/h, for the isotope's tabulated quadrupole moment Q (Stone, IAEA, INDC(NDS)-0833, 2021). A site's number counts its element's sites in the structure's order.", "Spin–orbit coupling is left out, which can move the gradients at and beside Sn and Sb. In our tests it moved some heavy elements' by next to nothing, and Bi's in Bi₂Se₃ by over half."], "caution": "The crystal's structure or ground state is in some doubt; see the notes after the results.", "values": {"sites": {"Cd": {"Vzz_1e21_V_per_m2": -0.54, "asymmetry": 0.0}, "Zn": {"Vzz_1e21_V_per_m2": 0.186, "asymmetry": 0.0, "isotope": "67Zn", "quadrupole_coupling_size_MHz": 0.549, "highest_NQR_line_MHz": 0.165}, "Sn1": {"Vzz_1e21_V_per_m2": -0.44, "asymmetry": 0.0}, "Sn2": {"Vzz_1e21_V_per_m2": 1.31, "asymmetry": 0.0}, "Sb": {"Vzz_1e21_V_per_m2": -25.3, "asymmetry": 0.66, "Vzz_axis": "at 39° to its shortest bond (to Zn)", "isotope": "121Sb", "quadrupole_coupling_size_MHz": 332, "highest_NQR_line_MHz": 92.9}}}, "structure": {"cell": {"a": 6.396, "c": 12.789}, "sites": [["Cd", "2a", 0, 0, 0], ["Zn", "2c", 0, 0.5, 0.25], ["Sn", "2b", 0, 0, 0.5], ["Sn", "2d", 0, 0.5, 0.75], ["Sb", "8g", 0.2356, 0.2611, 0.1294]], "relaxed_in": "r²SCAN+rVV10", "starting_structure": "a calculated one from the Open Quantum Materials Database"}, "ground_state": {"method": "r²SCAN+rVV10", "program": "dft", "energy_above_hull_meV_per_atom": 4, "magnetic_order": "none"}, "notes_on_the_results": {"notes": ["By Löwdin's projections, Sb's p orbital along the axis of Vzz holds 1.55 electrons, and the two across it 1.14 each on average. These counts move charge from anions to cations, so they compare only between sites with like neighbours, and to about 0.03 electron. They can explain a change of tens of percent in a gradient, but no smaller one.", "The remaining notes are on the crystal's structure and ground state.", "In r²SCAN+rVV10, a gap as narrow as this crystal's is often half the real one, or less."]}, "run_times": {"this_property": ["r²SCAN+rVV10 single point with electric field gradients, 2 runs (8 atoms): 29 s (800 k-points) and 42 s (1,600 k-points) on 16 vCPUs (AMD EPYC).", "r²SCAN+rVV10 single point (8 atoms, 432 k-points): 31 s on 16 vCPUs (AMD EPYC).", "Together these used 27 vCPU-minutes."]}}